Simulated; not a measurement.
{"material": "amorphous Si₇₉La₂₁ oxynitride with 54% N", "family": "silicate glasses and oxynitrides", "design": {"base": "Si", "second": "La", "second_percent": 21, "third": null, "third_percent": 0, "fourth": null, "fourth_percent": 0, "nitrogen": 54}, "nominal_atomic_percent": {"La": 8.43, "N": 32.33, "O": 27.54, "Si": 31.7}, "method": "One cell of this glass, which learned potentials quenched from the melt and DFT then relaxed. One cell's values scatter about the glass's. Springs kept the hot anions from pairing. So fast a quench leaves more disorder than a real glass has, and the composition may really crystallise or unmix. VASP then calculated the cells in r²SCAN+rVV10 at one k-point, without spin. A cell counts as relaxed if no force is over 0.15 eV/Å. A learned potential proposes how the ions follow a strain or a field, and directions in which it slides are pinned. That can leave one cell's modulus a fifth too high. The moduli are Voigt's averages, an upper bound. Neighbours are counted within 1.32 times the cation's usual distance to its three nearest anions, and their means are over the cations. The mean bond length averages each kind of bond's median. The formation energy is from the elements' crystals and molecules, whose runs had their own cutoff and k-meshes, with no correction. The electrons' responses are plain r²SCAN's. The spectrum is of independent electrons on a finer mesh, with the empty bands raised by HSE06's shift. Tauc's line is fitted where α is 30,000 to 200,000 per cm, and no gap is given where it ends well below the cells' lowest transitions. The index is at 633 nm, from ε∞ in a finite field, with that spectrum's dispersion.", "check_against_measurements": {"summary": "Against measurements on dense films and bulk glasses of oxides and oxynitrides, this method's mean error, and its root-mean-square error in a change, were: density 1% low and 5% (45 cases); Young's modulus 18% low and 21% (29 cases); index 1% high and 3% (34 cases); dielectric constant κ 3% low and 37% (76 cases); Tauc gap 13% low and 23% (31 cases, and 1 with no value). Over amorphous materials of all sorts, they were 1% high and 2% for 50 bond lengths, and 1% high and 13% for 53 coordination numbers. No formation energy or thermal conductivity was compared.", "properties": {"density": {"bar": "met", "least_change_taken_as_resolved": "12%"}, "Young's modulus": {"bar": "missed, with an error in a change of 21% (23% among films), against a bar of 11% and 64% for predicting no change", "least_change_taken_as_resolved": "26%"}, "refractive index": {"bar": "missed, with an error in a change of 4.1% among films, against a bar of 3.5% and 19% for predicting no change", "least_change_taken_as_resolved": "7%"}, "dielectric constant κ": {"bar": "missed, with an error in a change of 37% (45% among films), against a bar of 15% and 90% for predicting no change", "least_change_taken_as_resolved": "45%"}, "Tauc gap": {"bar": "missed, with an error in a change of 23%, against a bar of 9% and 39% for predicting no change", "least_change_taken_as_resolved": "26%"}, "mean bond length": {"bar": "missed, with an error in a change of 2.7% among films, against a bar of 2% and 22% for predicting no change", "least_change_taken_as_resolved": "4%"}, "mean coordination number": {"bar": "missed, with an error in a change of 13% (15% among films), against a bar of 10% and 69% for predicting no change", "least_change_taken_as_resolved": "17%"}}}, "atoms_in_the_cell": {"La": 9, "N": 33, "O": 28, "Si": 32}, "density_g_per_cm3": 3.685, "youngs_modulus_gpa": 119.645, "mean_coordination": 4.61, "mean_bond_length_angstrom": 1.995, "formation_energy_ev_per_atom": -2.097, "bulk_modulus_gpa": 85.989, "shear_modulus_gpa": 47.175, "failures": [], "structure_from_the_learned_potential": {"cubic_cell_side_angstrom": 11.128, "positions_angstrom": {"La": [[10.633, 10.588, 9.673], [5.901, 1.737, 6.156], [1.562, 4.363, 2.726], [5.04, 7.974, 0.329], [2.014, 1.438, 6.493], [3.707, 1.105, 2.896], [6.867, 4.758, 8.787], [0.651, 7.318, 0.247], [8.217, 5.785, 1.171]], "N": [[8.151, 0.175, 5.897], [1.539, 1.977, 2.311], [5.799, 3.113, 10.579], [8.468, 3.612, 10.877], [8.821, 0.942, 9.49], [1.769, 6.266, 7.055], [4.431, 8.181, 3.117], [6.837, 8.818, 1.968], [3.892, 10.187, 1.159], [6.13, 0.382, 9.474], [3.35, 4.144, 10.078], [10.304, 1.444, 0.516], [8.192, 5.796, 6.141], [3.68, 6.954, 5.607], [9.415, 7.995, 1.32], [1.162, 8.476, 5.445], [0.163, 10.806, 5.159], [3.968, 3.609, 1.722], [6.368, 7.228, 4.383], [6.094, 8.687, 9.242], [3.938, 1.493, 10.851], [2.133, 3.562, 7.598], [10.661, 4.496, 7.003], [6.788, 3.723, 2.038], [3.775, 10.207, 9.453], [4.628, 2.481, 8.189], [10.235, 9.936, 7.229], [7.484, 1.203, 0.744], [8.207, 3.268, 7.215], [1.806, 10.316, 7.561], [2.298, 10.12, 3.356], [7.922, 8.527, 6.276], [8.073, 9.802, 10.852]], "O": [[1.459, 5.973, 4.272], [1.364, 8.791, 9.705], [1.121, 2.914, 10.901], [7.403, 7.023, 10.591], [8.889, 5.685, 8.744], [4.62, 5.325, 3.552], [10.189, 7.232, 7.026], [6.253, 9.902, 4.538], [8.013, 3.761, 4.422], [8.965, 8.495, 8.904], [6.027, 4.108, 6.184], [10.41, 2.839, 9.022], [1.584, 0.281, 11.068], [3.73, 1.486, 5.182], [9.011, 7.327, 4.031], [9.09, 10.595, 2.092], [6.197, 1.822, 3.817], [1.617, 5.305, 0.639], [0.909, 5.222, 9.343], [8.821, 2.034, 2.844], [3.463, 7.959, 8.198], [10.612, 6.024, 2.308], [10.414, 1.619, 6.69], [5.814, 10.332, 7.086], [5.671, 5.861, 1.175], [4.278, 5.356, 7.954], [2.471, 7.95, 1.377], [0.041, 8.657, 3.084]], "Si": [[1.882, 6.923, 5.462], [9.273, 8.539, 7.306], [1.067, 4.862, 7.685], [5.426, 10.113, 8.736], [8.326, 9.304, 1.376], [7.118, 2.885, 0.519], [8.998, 1.009, 1.611], [1.712, 4.344, 10.469], [7.602, 4.217, 5.917], [7.617, 8.446, 9.833], [7.408, 2.731, 3.327], [3.145, 9.127, 2.317], [9.848, 2.998, 7.474], [4.136, 3.168, 0.126], [2.554, 9.266, 8.676], [3.444, 6.606, 7.276], [3.597, 3.827, 8.377], [7.845, 7.167, 5.19], [0.915, 1.641, 0.821], [0.922, 9.589, 4.095], [7.081, 10.004, 5.961], [4.692, 6.827, 4.25], [7.572, 0.273, 10.391], [5.157, 1.757, 9.624], [3.28, 11.045, 10.956], [0.674, 9.703, 6.491], [9.461, 2.332, 10.263], [5.221, 4.653, 2.162], [9.51, 5.759, 7.269], [9.805, 0.156, 6.085], [6.069, 8.693, 3.429], [10.086, 7.489, 2.82]]}}, "structure_relaxed_by_dft": {"cubic_cell_side_angstrom": 11.129, "positions_angstrom": {"La": [[10.631, 10.593, 9.667], [5.923, 1.74, 6.161], [1.537, 4.361, 2.707], [5.075, 8.018, 0.353], [2.011, 1.409, 6.458], [3.738, 1.105, 2.894], [6.854, 4.73, 8.764], [0.658, 7.381, 0.311], [8.214, 5.787, 1.191]], "N": [[8.144, 0.172, 5.916], [1.531, 1.977, 2.342], [5.784, 3.114, 10.578], [8.466, 3.616, 10.864], [8.82, 0.947, 9.48], [1.776, 6.241, 7.016], [4.451, 8.185, 3.129], [6.837, 8.845, 1.978], [3.921, 10.216, 1.189], [6.121, 0.371, 9.483], [3.309, 4.121, 10.062], [10.296, 1.443, 0.524], [8.226, 5.794, 6.104], [3.712, 6.972, 5.623], [9.418, 8.002, 1.33], [1.18, 8.479, 5.438], [0.161, 10.797, 5.15], [3.95, 3.627, 1.713], [6.395, 7.223, 4.374], [6.108, 8.676, 9.213], [3.925, 1.491, 10.85], [2.147, 3.542, 7.542], [10.66, 4.476, 6.972], [6.768, 3.722, 2.021], [3.768, 10.192, 9.478], [4.647, 2.476, 8.185], [10.227, 9.934, 7.223], [7.486, 1.209, 0.732], [8.208, 3.249, 7.186], [1.784, 10.308, 7.588], [2.314, 10.127, 3.36], [7.904, 8.519, 6.324], [8.063, 9.804, 10.858]], "O": [[1.544, 6.023, 4.203], [1.336, 8.798, 9.727], [1.107, 2.909, 10.931], [7.411, 7.034, 10.613], [8.867, 5.678, 8.712], [4.662, 5.32, 3.567], [10.205, 7.234, 7.034], [6.26, 9.898, 4.555], [7.974, 3.762, 4.412], [8.991, 8.494, 8.93], [6.033, 4.138, 6.222], [10.421, 2.822, 9.011], [1.58, 0.266, 11.103], [3.743, 1.465, 5.187], [9.031, 7.437, 4.069], [9.083, 10.597, 2.109], [6.177, 1.821, 3.811], [1.54, 5.318, 0.614], [0.891, 5.18, 9.3], [8.797, 2.026, 2.85], [3.428, 7.942, 8.228], [10.544, 6.005, 2.351], [10.425, 1.608, 6.684], [5.793, 10.344, 7.086], [5.654, 5.872, 1.162], [4.274, 5.354, 7.974], [2.528, 7.97, 1.353], [0.092, 8.637, 3.05]], "Si": [[1.915, 6.934, 5.443], [9.279, 8.534, 7.326], [1.07, 4.84, 7.649], [5.419, 10.104, 8.739], [8.328, 9.309, 1.379], [7.117, 2.891, 0.499], [8.989, 1.004, 1.611], [1.676, 4.342, 10.459], [7.606, 4.228, 5.913], [7.624, 8.449, 9.837], [7.384, 2.736, 3.309], [3.175, 9.137, 2.332], [9.849, 2.987, 7.462], [4.111, 3.17, 0.118], [2.538, 9.262, 8.698], [3.442, 6.601, 7.279], [3.593, 3.809, 8.362], [7.86, 7.186, 5.202], [0.901, 1.631, 0.849], [0.939, 9.588, 4.088], [7.078, 9.999, 5.982], [4.715, 6.826, 4.259], [7.574, 0.274, 10.385], [5.15, 1.747, 9.628], [3.284, 11.044, 10.979], [0.672, 9.691, 6.493], [9.465, 2.339, 10.26], [5.212, 4.658, 2.155], [9.525, 5.755, 7.249], [9.804, 0.145, 6.078], [6.086, 8.695, 3.441], [10.081, 7.505, 2.834]]}}, "run_times": ["melt and quench on the learned potential PET-MAD-S 1.6 (with VASP's single points, to correct its pressure), 6 runs (97 to 102 atoms): 6,285 to 7,757 s each on 4 vCPUs (AMD EPYC).", "r²SCAN+rVV10 relaxation in VASP, 6 runs (97 to 102 atoms): 226 to 624 s each on 16 vCPUs (AMD EPYC, Intel Xeon).", "r²SCAN response to a field in VASP, 4 runs (100 to 102 atoms): 918 to 2,164 s each on 16 vCPUs (AMD EPYC, Intel Xeon).", "r²SCAN+rVV10 force constants in VASP, 4 runs (100 to 102 atoms): 575 to 1,134 s each on 16 vCPUs (AMD EPYC).", "r²SCAN+rVV10 elastic constants in VASP, 6 runs (97 to 102 atoms): 814 to 1,515 s each on 16 vCPUs (AMD EPYC, Intel Xeon).", "HSE06 levels in VASP, 4 runs (100 to 102 atoms): 150 to 223 s each on 16 vCPUs (AMD EPYC, Intel Xeon).", "r²SCAN optical spectrum in VASP, 4 runs (100 to 102 atoms): 575 to 1,133 s each on 16 vCPUs (AMD EPYC, Intel Xeon)."]}